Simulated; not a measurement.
{"formula": "AgRu(PO4)2", "space_group": "C2/m", "property": "Bader charges", "method": {"name": "r²SCAN, with Bader's analysis of the density", "program": "our DFT code", "known_error": "In our tests on over 100 crystals, our DFT code's and VASP's mean charges of an element differed by 0.01 e in the median, and by about 0.3 e at most, in perchlorates, where our DFT code's match a calculation with all the electrons."}, "notes": ["Sites are numbered by element in the order of the structure's list, and are given only where an element's atoms differ by 0.05 e or more.", "A Bader charge is not an oxidation state: in a salt it's usually smaller, and in an alloy it also counts how the atoms share the space.", "Our own script averages the atoms' charges, and gives any maximum of the density on a bond between two like atoms of a non-metal or metalloid to those atoms.", "Electrons between the atoms, as in an electride, count as an atom's unless the density has a maximum there.", "The remaining notes are on the crystal's structure and ground state.", "Without a U, r²SCAN can turn an insulating oxide or halide with moments into a metal.", "r²SCAN can give a metal moments that are too large, or that the real one lacks, and can choose the wrong order."], "caution": "The crystal's structure or ground state is in some doubt; see the notes after the results.", "values": {"mean_charges_e": {"Ag": 0.99, "Ru": 2.16, "P": 3.87, "O": -1.36}, "charges_of_unlike_sites_e": {"O1": -1.33, "O2": -1.44, "O3": -1.34}, "mean_basin_volumes_Å3": {"Ag": 18.3, "Ru": 10.0, "P": 2.9, "O": 14.3}}, "structure": {"cell": {"a": 8.027, "b": 5.21, "c": 7.206, "beta": 93.24}, "sites": [["Ag", "2a", 0, 0, 0], ["Ru", "2c", 0, 0, 0.5], ["P", "4i", 0.3445, 0, 0.2825], ["O", "4i", 0.2331, 0, 0.4507], ["O", "4i", 0.2575, 0, 0.0941], ["O", "8j", 0.0403, 0.2583, 0.6966]], "relaxed_in": "r²SCAN", "starting_structure": "a calculated one, made by putting other elements into a structure from the Materials Project or the Crystallography Open Database and relaxing it with the learned potential PET-OMat"}, "ground_state": {"method": "r²SCAN", "program": "our DFT code", "energy_above_hull_meV_per_atom": 11, "magnetic_order": "antiferromagnetic"}, "notes_on_the_results": {"notes": ["The remaining notes are on the crystal's structure and ground state.", "The ground state leaves out spin–orbit coupling, which is strong on Ru, and can change or remove the moments, and with them the order and any gap."]}, "run_times": {"this_property": ["Our DFT code, r²SCAN single point with Bader charges (24 atoms, 360 k-points, spin-polarised): 2.4 min on 16 vCPUs (AMD EPYC)."]}}